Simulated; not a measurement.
{"formula": "Sr8Mn3N9", "space_group": "P2_1/c", "property": "magnetic ground state among collinear orders", "method": {"name": "r²SCAN", "program": "dft", "known_error": "On insulators without a U in our tests, it told rightly whether a magnet has a net moment or is an antiferromagnet in 124 of 135, missed measured ordered moments by 0.4 μB on average, and gave an order to 9 of 22 that really have none. Its competing phases and elements may have used any of our builds. Put on one zero, their energies agreed within 0.13 meV per atom in nine of ten, but about one magnetic run in fifty ended in another state."}, "notes": ["The moments are spins alone, and a site's is that within a sphere whose radius is about 0.4 of its atom's shortest bond.", "A label such as Mn1 counts that element's sites, in the structure's order."], "caution": "Some of these results are doubtful; see the notes after them.", "structure": {"cell": {"a": 7.545, "b": 10.633, "c": 18.863, "beta": 106.42}, "sites": [["Sr", "4e", 0.0116, 0.1202, 0.1463], ["Sr", "4e", 0.0725, 0.6216, 0.1431], ["Sr", "4e", 0.1921, 0.1288, 0.5507], ["Sr", "4e", 0.2171, 0.878, 0.0669], ["Sr", "4e", 0.2529, 0.6318, 0.7706], ["Sr", "4e", 0.274, 0.1262, 0.7805], ["Sr", "4e", 0.4778, 0.627, 0.4172], ["Sr", "4e", 0.4795, 0.1252, 0.4237], ["Mn", "4e", 0.2028, 0.1286, 0.9374], ["Mn", "4e", 0.2027, 0.6209, 0.9308], ["Mn", "4e", 0.4573, 0.6268, 0.2529], ["N", "4e", 0.0036, 0.6268, 0.8522], ["N", "4e", 0.0253, 0.1391, 0.8535], ["N", "4e", 0.1501, 0.1264, 0.0183], ["N", "4e", 0.1715, 0.6193, 0.0192], ["N", "4e", 0.256, 0.616, 0.2829], ["N", "4e", 0.3499, 0.0553, 0.197], ["N", "4e", 0.4254, 0.7297, 0.1831], ["N", "4e", 0.421, 0.1193, 0.9326], ["N", "4e", 0.4285, 0.6241, 0.9227]], "relaxed_in": "r²SCAN", "starting_structure": "a measured one from the Crystallography Open Database"}, "values": {"magnetic_order": "antiferromagnetic", "kind_of_order_is_decided_in_this_method": true, "net_moment_μB_per_formula_unit": 0.0, "site_moments_μB": {"Mn1": [0.85, -0.85], "Mn2": [1.49, -1.49], "Mn3": [0.8, -0.8], "N2": [0.07, -0.07], "N3": [0.07, -0.07], "N5": [0.08, -0.08], "N6": [0.07, -0.07], "N7": [0.04, -0.04], "N8": [0.04, -0.04]}, "list_of_orders": [{"order": "the ground state's order (spins opposed in all of the Mn2–Mn3 pairs at 5.08 Å, none of the Mn1–Mn1 pairs at 5.15 Å, all of the Mn2–Mn2 pairs at 5.19 Å and none at 5.22 Å)", "energy_meV_per_magnetic_atom": -5.0}, {"order": "spins opposed in all of the Mn2–Mn3 pairs at 5.08 Å, none of the Mn1–Mn1 pairs at 5.15 Å, none of the Mn2–Mn2 pairs at 5.19 Å and none at 5.22 Å", "energy_meV_per_magnetic_atom": -3.5}, {"order": "spins opposed in none of the Mn2–Mn3 pairs at 5.08 Å, all of the Mn1–Mn1 pairs at 5.15 Å, all of the Mn2–Mn2 pairs at 5.19 Å and all at 5.22 Å", "energy_meV_per_magnetic_atom": -3.4}, {"order": "parallel spins", "energy_meV_per_magnetic_atom": 0}]}, "ground_state": {"method": "r²SCAN", "program": "dft", "energy_above_hull_meV_per_atom": 4}, "notes_on_the_results": {"notes": ["By their coarse meshes of k-points, the list's energies can be several meV off.", "Spins are opposed in all of the Mn2–Mn3 pairs at 5.08 Å and in none of the Mn1–Mn1 pairs at 5.15 Å.", "This is the lowest state found from 76 collinear starts. The list's distances and energies, per Mn, are from rougher runs with fewer k-points, on the structure relaxed from parallel spins. With the full k-points, and relaxed only where that promised a gain, this state lies 5.0 meV per Mn below parallel spins. Relaxing this order promised next to no gain, so its structure is the one to which the parallel start relaxed. The list leaves out further states, from −3.0 up.", "Calculated moments can open a gap as narrow as this crystal's in one that is really a metal, as r²SCAN's do in TaSe₂, though a real gap may also be wider."]}}